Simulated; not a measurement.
{"formula": "CrPd6In", "space_group": "P4/mmm", "property": "magnetic ground state among collinear orders", "method": {"name": "r²SCAN", "program": "dft", "known_error": "On metals of V to Ni other than oxides and halides in our tests, it told rightly whether a magnet has a net moment or is an antiferromagnet in 82 of 96, made strong magnets' net moments 14% too large on average, and gave moments to 13 of 22 that have no magnetic order. Its competing phases and elements may have used any of our builds. Put on one zero, their energies agreed within 0.13 meV per atom in nine of ten, but about one magnetic run in fifty ended in another state."}, "notes": ["The moments are spins alone, and a site's is that within a sphere whose radius is about 0.4 of its atom's shortest bond.", "r²SCAN puts the magnetic metals Cr, Fe and Co too low in energy beside many of their compounds, so one that has been made can seem unstable, most of all where that element is among its competing phases.", "Plain r²SCAN's moments in the antiferromagnetic metals that we tested were about right where the measured ones are large, but 1 to 2 μB too high where those are about 2 μB or less. Plain r²SCAN also gives moments, small or large, to many metals that have no magnetic order."], "caution": "Some of these results are doubtful; see the notes after them.", "structure": {"cell": {"a": 3.946, "c": 7.893}, "sites": [["Cr", "1a", 0, 0, 0], ["Pd", "1c", 0.5, 0.5, 0], ["Pd", "1d", 0.5, 0.5, 0.5], ["Pd", "4i", 0, 0.5, 0.2424], ["In", "1b", 0, 0, 0.5]], "relaxed_in": "r²SCAN", "starting_structure": "a calculated one from the Alexandria database"}, "values": {"magnetic_order": "antiferromagnetic", "kind_of_order_is_decided_in_this_method": true, "net_moment_μB_per_formula_unit": 0.0, "site_moments_μB": {"Cr": [3.35, -3.35]}, "list_of_orders": [{"order": "the ground state's order (spins opposed in all of the Cr–Cr pairs at 3.94 Å and all at 7.89 Å)", "energy_meV_per_magnetic_atom": -116}, {"order": "spins opposed in all of the Cr–Cr pairs at 3.94 Å and none at 7.89 Å", "energy_meV_per_magnetic_atom": -110}, {"order": "spins opposed in half of the Cr–Cr pairs at 3.94 Å and none at 7.89 Å", "energy_meV_per_magnetic_atom": -47}, {"order": "spins opposed in half of the Cr–Cr pairs at 3.94 Å and all at 7.89 Å", "energy_meV_per_magnetic_atom": -39}, {"order": "parallel spins", "energy_meV_per_magnetic_atom": 0}]}, "ground_state": {"method": "r²SCAN", "program": "dft", "energy_above_hull_meV_per_atom": 18}, "notes_on_the_results": {"notes": ["By their coarse meshes of k-points, the list's energies can be several meV off.", "Spins are opposed in all of the Cr–Cr pairs at 3.95 Å and in none at 5.58 Å. The spins form alternating (111) layers, 2.6 Å apart.", "This is the lowest state found from six collinear starts. The list's distances and energies, per Cr, are from rougher runs with fewer k-points, on the structure relaxed from parallel spins. With the two compared states relaxed and with the full k-points, this state lies 123 meV per Cr below parallel spins. The list leaves out further states, from −27 up."]}}